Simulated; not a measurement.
{"formula": "Na4Sc3PuS8", "space_group": "R-3m", "property": "refractive index and optical absorption", "method": {"name": "r²SCAN by independent particles, moved to HSE06's gap, without excitons, local fields, phonons or spin–orbit coupling", "program": "dft", "known_error": "We have no test on magnets, and in our tests on 54 other crystals with direct gaps over 1.2 eV, it missed the refractive index measured below the gap by 3% on average."}, "notes": ["Spin–orbit coupling, which is left out, splits a partly filled f shell, and may change the gap and this spectrum markedly.", "The onsets share the error of HSE06's gap. We have no test on such magnets, and in our tests on four magnetic dioxides of actinides HSE06 missed the measured gap by 0.3 eV on average.", "The remaining notes are on the crystal's structure and ground state.", "A partly filled 5f shell has several states in r²SCAN, and a calculation can end in one that is up to 0.1 eV per atom above the lowest, with another gap and another ranking of the magnetic orders.", "r²SCAN puts the filled 5f levels of plutonium too high and the empty ones too low, so the real gap may be much wider than r²SCAN's.", "With spin–orbit coupling a gap in r²SCAN is usually too narrow, so it needn't be nearer the real one than the gap without.", "r²SCAN can choose the wrong magnetic order, or give one to a crystal that really has none."], "caution": "Some of these results are doubtful; see the notes after them.", "structure": {"cell": {"a": 7.693, "c": 19.715}, "sites": [["Na", "3a", 0, 0, 0], ["Na", "9e", 0.5, 0, 0], ["Sc", "9d", 0.5, 0, 0.5], ["Pu", "3b", 0, 0, 0.5], ["S", "6c", 0, 0, 0.2388], ["S", "18h", 0.1589, 0.8411, 0.0928]], "relaxed_in": "r²SCAN", "starting_structure": "a calculated one from the Alexandria database"}, "values": {"refractive_index_at_long_wavelengths": 2.34, "electronic_permittivity": 5.47, "refractive_index_at_589_nm": 2.67, "refractive_index_at_589_nm_by_polarisation": {"across c": 2.84, "along c": 2.3}, "birefringence_at_long_wavelengths": 0.246, "birefringence_at_589_nm": 0.65, "abbe_number": null, "onset_of_direct_absorption_at_1_per_μm_eV": 1.97, "onset_above_band_gap_eV": 0.1, "onset_of_direct_absorption_at_10_per_μm_eV": 2.77, "direct_absorption_at_589_nm_per_μm": 2.1, "efficiency_of_an_ideal_solar_cell_0.5_μm_thick_by_direct_absorption_percent": 22.0}, "ground_state": {"method": "r²SCAN", "program": "dft", "energy_above_hull_meV_per_atom": 17, "magnetic_order": "ferromagnetic", "kind_of_order_is_decided_in_this_method": false}, "notes_on_the_results": {"notes": ["Every transition is moved up by 1.06 eV, which makes the least direct gap 1.87 eV, as in HSE06. That is also its band gap. The calculated cell is nearly 4 copies of a smaller one, whose bands it folds together, so the least direct gap here may be an indirect gap of that smaller cell.", "The transition across r²SCAN's least direct gap, at Γ in this cell's folded zone, is weak: its Kane energy 2|p|²/m is 0.12 eV, as a mean over polarisations (0.15 across c and 0.06 along c). That is summed over the 2 transitions within about 0.03 eV of the lowest. The first transition at that point whose mean Kane energy is 1 eV or more lies 2.25 eV higher.", "Some polarisation reaches 1 per μm at 1.94 eV, and at 2.30 eV all of them do, a spread of 0.36 eV. By axis, it is first reached at 1.95 eV across c and 2.14 eV along c.", "Up to 9 eV, the mean ε₂, smoothed by 0.1 eV, has peaks of 1.3 at 2.3 eV, 1.8 at 2.9 eV, 7.7 at 4.6 eV and 7.5 at 6.4 eV.", "Light of 589 nm lies above the direct gap, so the index there is the real part of a complex one, which we haven't tested and which can change fast with the wavelength. The mean index doesn't rise from 656 nm to 486, where it is 2.55 and 2.54, so it has no Abbe number.", "Sunlight (AM1.5G) offers 17.7 mA/cm² above the band gap of 1.87 eV, of which a film 500 nm thick on a mirror, with no reflection at its front, absorbs 15.2. With only the radiative loss of a perfect absorber with that gap, a film's efficiency would be 22.0%. That is as uncertain as the absorption near the edge.", "The shift exceeds the gap that it corrects, so the strength of the absorption near the edge is uncertain. Where that absorption is strong, the index is uncertain too, even at long wavelengths. In a magnet one shift for all transitions is crude, and those within an ion's own shell, which colour many such crystals, are missing. Its magnetic order, with its orbitals, has less symmetry than the given structure, and so adds to any difference between polarisations. Domains, or warmth, would average that part out. With Pu, spin–orbit coupling could lower the edge by anything from almost nothing to about 1.2 eV, and no value from this spectrum is corrected for that. If p, d or f levels of Pu form a band edge, spin–orbit coupling mixes them, which can brighten a weak or forbidden transition, though not one that parity forbids, and can shrink the spread between polarisations. r²SCAN misplaces the f levels of Pu, so the transitions from or to them are unreliable.", "The order of its spins splits polarisations that the given structure makes alike, so the spread of the onsets is unsure, and the birefringence may owe something to that order.", "The remaining notes are on the crystal's structure and ground state.", "The ground state's moments on plutonium are the spins alone, without the orbital moments that spin–orbit coupling brings. The real moments on plutonium, and their order, may be quite different, or they may vanish."]}, "run_times": {"this_property": ["HSE06 single point with band energies, 2 runs (16 atoms, 3×3×3 k-mesh, bands at 8 k-points, spin-polarised): 5.9 to 14 min each on 16 vCPUs.", "PBEsol+U single point, 2 runs (16 atoms, 2×2×2 k-mesh, spin-polarised): 14 to 57 s each on 4 vCPUs (Intel Xeon).", "PBEsol+U search for the lowest filling of the orbitals (16 atoms, 2×2×2 k-mesh, spin-polarised, light settings): 34 s on 4 vCPUs (Intel Xeon).", "r²SCAN single point with independent-particle optics, 2 runs (16 atoms, 120 k-points, spin-polarised): 34 s (1 k-point for the optics, 50 empty bands) and 13 min (92 empty bands, k·p interpolation between the k-points) on 16 vCPUs.", "Together these used 9.1 vCPU-hours."]}}